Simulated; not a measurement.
{"formula": "YCu4Si2", "space_group": "Cmmm", "property": "optical response and colour of a metal", "method": {"name": "r²SCAN", "program": "dft", "known_error": "In our tests on 21 metals, its reflectance near 633 nm missed the measured one by 4 percentage points in the median, but by 19 to 28 in copper, TiN and AuAl₂, and in an earlier test by 38 in VN."}, "notes": ["The spectrum is that of independent particles, without local fields or spin–orbit coupling. The free electrons' damping isn't calculated, but taken as 0.1 eV. The transitions between bands are smeared by 0.1 eV, and their lifetimes, which would smooth peaks and dips, are left out.", "A reflectance is a flat surface's at normal incidence, and the colour is that of its mirror reflection in daylight. They and ε are means over polarisations. The film is free-standing and has that mean ε, and the sunlight is AM1.5G. The sphere is far smaller than the wavelength, and a value for a range is a mean over photon energy.", "r²SCAN puts the filled d bands of Cu too high, so any transitions from them begin too low, in a true metal by some tenths of an eV.", "The lowest plasmon is taken as the first energy at which ε₁ rises through zero with an ε₂ under 2, or under 5 if that zero is sharp. The strongest peak of energy loss can lie far higher. Over 8 eV ε₁ often grazes zero, so the plasmon can be many eV wide, and another zero could have counted. Its energy hasn't been tested against measurement."], "values": {"unscreened_plasma_energy_of_free_electrons_eV": 6.13, "least_unscreened_plasma_energy_over_polarisations_eV": 5.71, "polarisation_of_plasmon_and_onset": "along b", "lowest_plasmon_eV": 15.81, "interband_onset_eV": null, "reflectance_percent": {"450 nm": 45, "550 nm": 45, "633 nm": 53, "650 nm": 54}, "permittivity_at_633_nm": {"ε1": -1.9, "ε2": 11}, "interband_ε2": {"0.5 eV": 58, "0.75 eV": 25, "1 eV": 24, "1.25 eV": 18, "1.5 eV": 12, "2 eV": 11, "3 eV": 12, "5 eV": 8.8}, "plasmonic_quality_−ε1/ε2_at_633_nm": 0.17, "colour_CIELAB": {"L*": 74, "a*": 4, "b*": 2, "C*": 5}, "sunlight_absorbed_by_an_opaque_piece_percent": 37, "daylight_through_a_10_nm_film_percent": 36, "width_of_hyperbolic_range_eV": 0.0, "absorption_of_a_small_sphere_in_water_um2_per_um3": {"400 to 700 nm": 20, "700 to 1350 nm": 6.3}, "mean_interband_ε2_from_800_to_2500_nm": 24}, "structure": {"cell": {"a": 3.973, "b": 12.763, "c": 3.99}, "sites": [["Y", "2a", 0, 0, 0], ["Cu", "4i", 0, 0.3122, 0], ["Cu", "4j", 0, 0.189, 0.5], ["Si", "4j", 0, 0.4061, 0.5]], "relaxed_in": "r²SCAN", "starting_structure": "a calculated one from the Alexandria database"}, "ground_state": {"method": "r²SCAN", "program": "dft", "energy_above_hull_meV_per_atom": 35, "magnetic_order": "none"}, "notes_on_the_results": {"notes": ["The free electrons' plasma energy is 6.13 eV (5.9 along a, 6.7 along b and 5.7 along c). The plasmon is given for light polarised along b, where the crystal conducts best. With the transitions between bands, the lowest plasmon lies at 15.81 eV, where that polarisation's ε₁ rises through zero and ε₂, with the free electrons' part, is 0.65.", "Up to 8 eV, the mean ε₂ of the transitions between bands has a local peak of 12 at 3.0 eV. For light polarised along b, the ε₂ of the transitions between bands is already over 1 at 0.3 eV, the lowest energy that is looked at, so no onset is given. A clear window, in which it stays under 1 just above the plasmon, is looked for only where the plasmon lies under 5 eV.", "At 633 nm, by axis, ε is −1.4 + 11i along a, −7.9 + 7.1i along b and 3.6 + 15i along c. Depending on the polarisation, it reflects 46% along a, 67% along b and 46% along c, a contrast of 21 points.", "The absorption of a small sphere of it in water has no strong, clear peak between 0.5 and 5 eV, but rises to 56 μm² per μm³ by 5 eV. The sphere's plasmon needs ε₁ near −3.5 and a small ε₂.", "From 1.66 eV to 3.85 eV, ε₁ is negative for one polarisation and positive for another, and that is the widest of several such stretches. But to count as hyperbolic it has to be larger in size than ε₂ in both, and no such range is 0.05 eV wide. Within that stretch it comes nearest at 1.91 eV, where ε is −2.0 + 11i along a, −9.2 + 7.0i along b and 3.7 + 14i along c."]}, "run_times": {"this_property": ["r²SCAN single point with independent-particle optics (7 atoms, 576 k-points, 86 bands, k·p interpolation between the k-points): 48 s on 4 vCPUs (AMD EPYC)."]}}